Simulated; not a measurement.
{"formula": "C24H30Cl4N4O2", "space_group": "P-1", "property": "Bader charges", "method": {"name": "r²SCAN+rVV10, with Bader's analysis of the density", "program": "our DFT code", "known_error": "In our tests on over 100 crystals, our DFT code's and VASP's mean charges of an element differed by 0.01 e in the median, and by about 0.3 e at most, in perchlorates, where our DFT code's match a calculation with all the electrons."}, "notes": ["Sites are numbered by element in the order of the structure's list, and are given only where an element's atoms differ by 0.05 e or more.", "A Bader charge is not an oxidation state: in a salt it's usually smaller, and in an alloy it also counts how the atoms share the space.", "Our own script averages the atoms' charges, and gives any maximum of the density on a bond between two like atoms of a non-metal or metalloid to those atoms.", "The remaining notes are on the crystal's structure and ground state.", "In a crystal of molecules, the gap in r²SCAN+rVV10 was typically 35 to 45% narrower than by G₀W₀ in our tests."], "values": {"mean_charges_e": {"C": 0.12, "H": 0.26, "O": -1.26, "N": -1.27, "Cl": -0.76}, "charges_of_unlike_sites_e": {"C1": -0.04, "C2": -0.02, "C3": -0.02, "C4": -0.04, "C5": 0.26, "C6": 0.23, "C7": 0.51, "C8": 0.0, "C9": 0.03, "C10": -0.03, "C11": 0.48, "C12": 0.03, "H1": 0.1, "H2": 0.1, "H3": 0.1, "H4": 0.16, "H5": 0.1, "H6": 0.09, "H7": 0.52, "H8": 0.49, "H9": 0.09, "H10": 0.61, "H11": 0.54, "H12": 0.61, "H13": 0.15, "H14": 0.15, "H15": 0.13, "N1": -1.38, "N2": -1.16}, "mean_basin_volumes_Å3": {"C": 10.3, "H": 4.7, "O": 20.4, "N": 12.2, "Cl": 36.2}}, "structure": {"cell": {"a": 8.846, "b": 8.949, "c": 9.556, "alpha": 64.07, "beta": 77.95, "gamma": 68.9}, "sites": [["C", "2i", 0.0101, 0.0258, 0.2905], ["C", "2i", 0.0414, 0.0379, 0.4227], ["C", "2i", 0.0877, 0.0959, 0.1459], ["C", "2i", 0.1549, 0.1225, 0.4044], ["C", "2i", 0.1805, 0.4504, 0.9001], ["C", "2i", 0.1989, 0.1788, 0.1323], ["C", "2i", 0.2035, 0.5441, 0.6122], ["C", "2i", 0.2334, 0.1923, 0.2606], ["C", "2i", 0.2558, 0.5365, 0.7427], ["C", "2i", 0.3713, 0.6183, 0.7219], ["C", "2i", 0.3732, 0.7105, 0.4468], ["C", "2i", 0.4304, 0.7062, 0.5724], ["H", "2i", 0.0606, 0.0875, 0.0445], ["H", "2i", 0.0756, 0.0384, 0.7031], ["H", "2i", 0.0592, 0.4537, 0.8888], ["H", "2i", 0.1135, 0.4847, 0.6189], ["H", "2i", 0.1764, 0.5138, 0.9765], ["H", "2i", 0.1852, 0.134, 0.5027], ["H", "2i", 0.2213, 0.6325, 0.3728], ["H", "2i", 0.2851, 0.1974, 0.9065], ["H", "2i", 0.319, 0.2593, 0.2477], ["H", "2i", 0.3486, 0.6981, 0.0559], ["H", "2i", 0.3936, 0.2561, 0.9909], ["H", "2i", 0.386, 0.8516, 0.905], ["H", "2i", 0.4124, 0.6166, 0.8223], ["H", "2i", 0.4122, 0.7785, 0.3272], ["H", "2i", 0.4815, 0.2267, 0.4494], ["O", "2i", 0.4367, 0.7327, 0.9803], ["N", "2i", 0.2632, 0.6295, 0.4704], ["N", "2i", 0.2751, 0.2611, 0.9799], ["Cl", "2i", 0.1522, 0.6225, 0.2001], ["Cl", "2i", 0.3262, 0.1036, 0.7407]], "relaxed_in": "r²SCAN+rVV10", "starting_structure": "a measured one from the Crystallography Open Database"}, "ground_state": {"method": "r²SCAN+rVV10", "program": "our DFT code", "energy_above_hull_meV_per_atom": 176, "magnetic_order": "none"}, "run_times": {"this_property": ["Our DFT code, r²SCAN+rVV10 single point with Bader charges (64 atoms, 80 k-points): 36 s on 16 vCPUs (AMD EPYC)."]}}